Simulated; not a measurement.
{"formula": "Ti8CoCu3", "space_group": "P4/mmm", "property": "Bader charges", "method": {"name": "r²SCAN, with Bader's analysis of the density", "program": "our DFT code", "known_error": "In our tests on over 100 crystals, our DFT code's and VASP's mean charges of an element differed by 0.01 e in the median, and by about 0.3 e at most, in perchlorates, where our DFT code's match a calculation with all the electrons."}, "notes": ["Sites are numbered by element in the order of the structure's list, and are given only where an element's atoms differ by 0.05 e or more.", "A Bader charge is not an oxidation state: in a salt it's usually smaller, and in an alloy it also counts how the atoms share the space.", "Our own script averages the atoms' charges, and gives any maximum of the density on a bond between two like atoms of a non-metal or metalloid to those atoms.", "Electrons between the atoms, as in an electride, count as an atom's unless the density has a maximum there.", "The remaining notes are on the crystal's structure and ground state.", "r²SCAN puts the magnetic metals Cr, Fe and Co too low in energy beside many of their compounds, so one that has been made can seem unstable, most of all where that element is among its competing phases.", "r²SCAN can give a metal moments that are too large, or that the real one lacks, and can choose the wrong order."], "caution": "The crystal's structure or ground state is in some doubt; see the notes after the results.", "values": {"mean_charges_e": {"Ti": 0.7, "Co": -1.47, "Cu": -1.18}, "charges_of_unlike_sites_e": {"Ti1": 0.44, "Ti2": 0.74, "Ti3": 0.87, "Ti4": 0.74}, "mean_basin_volumes_Å3": {"Ti": 13.2, "Co": 17.6, "Cu": 18.1}, "electrons_outside_the_atoms_per_formula_unit": 0.58}, "structure": {"cell": {"a": 2.947, "c": 20.743}, "sites": [["Ti", "2g", 0, 0, 0.1633], ["Ti", "2g", 0, 0, 0.3276], ["Ti", "2h", 0.5, 0.5, 0.0731], ["Ti", "2h", 0.5, 0.5, 0.4181], ["Co", "1a", 0, 0, 0], ["Cu", "1b", 0, 0, 0.5], ["Cu", "2h", 0.5, 0.5, 0.2455]], "relaxed_in": "r²SCAN", "starting_structure": "a calculated one, made by putting other elements into a structure from the Materials Project or the Crystallography Open Database and relaxing it with the learned potential PET-OMat"}, "ground_state": {"method": "r²SCAN", "program": "our DFT code", "energy_above_hull_meV_per_atom": 6, "magnetic_order": "antiferromagnetic", "kind_of_order_is_decided_in_this_method": false}, "notes_on_the_results": {"notes": ["The density has maxima away from the nuclei, whose 0.58 electrons per formula unit belong to no atom.", "The remaining notes are on the crystal's structure and ground state.", "The magnetic order is undecided, since the lowest states are too close to rank with confidence."]}, "run_times": {"this_property": ["Our DFT code, r²SCAN single point with Bader charges (24 atoms, 288 k-points, spin-polarised): 86 s on 16 vCPUs (AMD EPYC)."]}}